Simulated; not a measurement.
{"formula": "CaMnCoGe2", "space_group": "I-4m2", "property": "orbital make-up of the electronic states", "method": {"name": "r²SCAN, with Löwdin's projections of the states", "program": "our DFT code", "known_error": "In our tests on 61 crystals, our DFT code and VASP agreed within 0.05 eV on a centre and 1 point on a share nine times in ten, but another choice of orbitals often changes a share by 10 to 60% of itself, and typically moves a centre by 0.1 eV, or by 0.3 for an early metal's d and 0.7 for a metal's p."}, "notes": ["Our DFT code projects the states on free atoms' orbitals, made orthogonal by Löwdin's method, and our own script averages over energy, so counts and shares are approximate.", "A shell's centre is the mean energy of the middle 80% of its filled states, over all its element's atoms, and its marks are the means around their 10% and 90% points. Its count includes its share of the bonds, so a formally empty shell has one too.", "Energies are from the Fermi level, and states are counted down to −12 eV, or −17 for Ge 4s and Ge 4p. A shell may have gaps between its marks, so its centre is a mean and needn't be a level. Weight in a distant band can pull a mark far out, and the centre too.", "Densities of states are of both spins, and are converged to about 5%, except beside narrow peaks and in dips. Those at the Fermi level are averaged over about 0.1 eV, so beside a steep edge they take in its tail.", "The rest of the states lies in shells that aren't named, such as most elements' outer s, or in no orbital, as between the atoms. Most metals' empty p shells aren't projected on, so their neighbours' counts and shares take in part of that weight.", "The empty d shell of Ca is projected on for the shares, and not for the counts.", "The d shell of Ca is wide enough to take in part of the neighbours' states, so its weight at the Fermi level can be too high.", "The remaining notes are on the crystal's structure and ground state.", "r²SCAN puts the magnetic metals Cr, Fe and Co too low in energy beside many of their compounds, so one that has been made can seem unstable, most of all where that element is among its competing phases.", "r²SCAN can give a metal moments that are too large, or that the real one lacks, and can choose the wrong order."], "structure": {"cell": {"a": 4.064, "c": 10.492}, "sites": [["Ca", "2a", 0, 0, 0], ["Mn", "2c", 0, 0.5, 0.25], ["Co", "2d", 0, 0.5, 0.75], ["Ge", "4e", 0, 0, 0.376]], "relaxed_in": "r²SCAN", "starting_structure": "a calculated one from the Alexandria database"}, "values": {"filled_shells": {"Mn 3d": {"electrons_per_atom": 5.7, "centre_eV": -2.98, "lower_mark_eV": -4.4, "upper_mark_eV": -1.1}, "Co 3d": {"electrons_per_atom": 7.9, "centre_eV": -1.88, "lower_mark_eV": -3.5, "upper_mark_eV": -0.6}, "Ge 4s": {"electrons_per_atom": 1.5, "centre_eV": -9.08, "lower_mark_eV": -10.6, "upper_mark_eV": -4.6}, "Ge 4p": {"electrons_per_atom": 3.5, "centre_eV": -3.08, "lower_mark_eV": -5.6, "upper_mark_eV": -1.1}}, "states_at_the_fermi_level_per_eV_per_atom": 0.32, "mean_states_per_eV_per_atom_in_ranges_from_the_fermi_level": {"−1.5 to 0 eV": 0.73, "−0.3 to 0 eV": 0.39, "0 to 0.3 eV": 0.33, "0 to 1.5 eV": 0.57}, "shares_at_the_fermi_level_percent": {"Co 3d": 40, "Ge 4p": 22, "Mn 3d": 21, "Ca 3d": 9, "Ge 4s": 2, "the rest": 7}, "states_at_the_fermi_level_per_eV_per_atom_of_its_element": {"Ca 3d": 0.14, "Mn 3d": 0.34, "Co 3d": 0.64, "Ge 4s": 0.019, "Ge 4p": 0.18}}, "ground_state": {"method": "r²SCAN", "program": "our DFT code", "energy_above_hull_meV_per_atom": 48, "magnetic_order": "ferrimagnetic"}, "notes_on_the_results": {"notes": ["Within 1.5 eV of the Fermi level the density of states, per eV and atom and averaged over about 0.1 eV, is highest (1.21) at −0.85 eV. Within 1.5 eV of the Fermi level it is lowest (0.32) at +0.05 eV."]}, "run_times": {"this_property": ["Our DFT code, r²SCAN single point with density of states, 2 runs (5 atoms, 9×9×9 k-mesh, 17×17×17 k-mesh for the density of states, spin-polarised): 34 to 43 s each on 16 vCPUs (AMD EPYC).", "Of these, the runs added for the analysis of the shells (methods run: r²SCAN) used 9.1 vCPU-minutes.", "Of these, the runs added for the analysis of the Fermi level (methods run: r²SCAN) used 11 vCPU-minutes.", "A calculation may also rest on runs that weren't added for it."]}}